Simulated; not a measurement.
{"material": "amorphous Ti₀.₉Zr₀.₁O₂ on monolayer MoS₂", "family": "amorphous insulators on monolayer channels", "design": {"channel": "MoS2", "host": "Ti", "guest": "Zr", "share": 0.1, "nitrogen": 0}, "what": "one cell of amorphous Ti₀.₉Zr₀.₁O₂", "formula": "Ti31Zr3O68", "method": "Quenched from the melt with the learned potential PET-MAD, which also gave the vibrations, and relaxed with its cell in r²SCAN (our DFT code). The gap with vibrations is from one snapshot, so its difference from the gap at rest is noisy. A gap is at Γ. It passes over one filled level for every 20 anions, and up to as many empty ones that are spread over fewer than ten atoms. Our DFT code is version 0.2.0, and VASP is version 6.6.1, in our patched build r10. PET-MAD gives forces in two ways, as the gradient of its energy and by a quicker direct prediction, which needn't agree with it. This cell was quenched with the gradient, and the glasses in the method's own check against measurements with the direct forces. The optical permittivity is from r²SCAN in VASP.", "check_against_measurements": {"summary": "This method failed its check, against 20 barriers for holes by photoemission on MoS₂ and WS₂ of one or more layers. A change of insulator was 1.31 eV off (root mean square), where 0.5 was allowed and predicting no change gives 1.28. The values were 1.0 eV off, and the worst, one each of TiO₂ and ZnO, 2.5 eV. Three changes of channel on silica were 0.95 eV off, against 0.57. Six conduction edges by internal photoemission were from 0.4 eV too low to 1.4 eV too high. These figures are from before hydrogen was tethered to the anions in the melt. The channel's gap, which the barrier for electrons subtracts, is unchecked, as are the density, the permittivity and the bonds.", "properties": {}}, "caveats": ["By our own rule, a cell is partly crystallised if its cations' strongest Bragg peak is over half a perfect crystal's. Glassy ones have 0.15 to 0.4 of it, and some lie between.", "The hybrid's gaps of these glasses can miss those of real films by about 2 eV either way. Silica's is 9.9 eV against a measured 8.9 (Afanas'ev and Stesmans, 2000)."], "quench_ps": 13.8, "partly_crystallised": false, "density_g_cm3": 3.627, "optical_permittivity_zz": 5.028, "gap_ev": {"r2scan": 3.161, "hse06": 4.333, "dielectric_dependent_pbe0": 4.611, "dielectric_dependent_pbe0_with_vibrations": 4.623}, "cations": {"Ti": {"anions_around": 5.29, "median_bond_angstrom": 1.913}, "Zr": {"anions_around": 6.667, "median_bond_angstrom": 2.158}}, "largest_force_left_ev_angstrom": 0.04, "structure_from_learned_potential": {"lattice_angstrom": [[10.998, 0.0, 0.0], [0.0, 10.998, 0.0], [0.0, 0.0, 10.998]], "sites_fractional": [["Ti", 0.3444, 0.4216, 0.2181], ["Ti", 0.1395, 0.2309, 0.256], ["O", 0.2081, 0.7824, 0.4912], ["O", 0.748, 0.4621, 0.7094], ["Ti", 0.4159, 0.4745, 0.9116], ["O", 0.8817, 0.6707, 0.4464], ["O", 0.7347, 0.4508, 0.1784], ["Ti", 0.6869, 0.9369, 0.9458], ["O", 0.3364, 0.6125, 0.8961], ["O", 0.4269, 0.0902, 0.083], ["Ti", 0.0957, 0.4695, 0.5866], ["O", 0.9675, 0.5666, 0.673], ["O", 0.7632, 0.6906, 0.6642], ["Zr", 0.9186, 0.7924, 0.3154], ["Ti", 0.5516, 0.667, 0.4187], ["Ti", 0.1466, 0.9705, 0.7638], ["O", 0.6992, 0.0494, 0.0796], ["O", 0.2865, 0.5701, 0.2237], ["O", 0.6404, 0.3243, 0.9667], ["O", 0.4688, 0.2639, 0.485], ["Ti", 0.5982, 0.4025, 0.105], ["O", 0.543, 0.9701, 0.6551], ["O", 0.7972, 0.94, 0.3007], ["O", 0.3094, 0.3637, 0.843], ["O", 0.5296, 0.9523, 0.9051], ["O", 0.3891, 0.6804, 0.4133], ["O", 0.6589, 0.5647, 0.5119], ["O", 0.8366, 0.695, 0.1847], ["Ti", 0.2159, 0.9452, 0.4323], ["O", 0.2014, 0.3461, 0.1302], ["Ti", 0.5126, 0.1321, 0.6006], ["Ti", 0.5513, 0.7168, 0.1013], ["O", 0.6338, 0.1053, 0.4787], ["Ti", 0.6696, 0.9597, 0.4088], ["Ti", 0.9603, 0.1611, 0.8535], ["O", 0.9979, 0.3135, 0.951], ["O", 0.0484, 0.1404, 0.1579], ["O", 0.6759, 0.7962, 0.0253], ["O", 0.1145, 0.8127, 0.8003], ["Ti", 0.4538, 0.8786, 0.7574], ["Ti", 0.1754, 0.6703, 0.8692], ["O", 0.7573, 0.9148, 0.7998], ["O", 0.8341, 0.2694, 0.7995], ["O", 0.5437, 0.4689, 0.799], ["Ti", 0.9632, 0.009, 0.5597], ["O", 0.0221, 0.9264, 0.4233], ["O", 0.9737, 0.0284, 0.7392], ["O", 0.3477, 0.1741, 0.6583], ["O", 0.0829, 0.5333, 0.9051], ["O", 0.207, 0.3219, 0.5629], ["Ti", 0.2255, 0.2691, 0.7372], ["O", 0.1606, 0.7276, 0.0233], ["Ti", 0.5636, 0.0918, 0.1689], ["Ti", 0.2202, 0.6748, 0.3462], ["O", 0.4201, 0.3909, 0.0691], ["O", 0.2093, 0.9669, 0.0535], ["Ti", 0.1416, 0.8431, 0.1408], ["O", 0.6147, 0.8136, 0.484], ["O", 0.8072, 0.9326, 0.5537], ["Ti", 0.8371, 0.5595, 0.5507], ["O", 0.148, 0.9889, 0.6031], ["O", 0.3554, 0.0354, 0.4752], ["O", 0.9439, 0.4309, 0.5048], ["O", 0.4595, 0.5915, 0.6075], ["O", 0.1842, 0.5556, 0.461], ["O", 0.5857, 0.25, 0.2198], ["O", 0.929, 0.1606, 0.5171], ["Ti", 0.3641, 0.9583, 0.004], ["Ti", 0.0873, 0.4197, 0.0345], ["Ti", 0.8862, 0.2772, 0.4056], ["O", 0.1432, 0.1464, 0.8257], ["O", 0.8349, 0.5369, 0.9456], ["O", 0.7304, 0.3495, 0.4329], ["O", 0.5931, 0.2183, 0.7159], ["O", 0.5039, 0.4495, 0.2995], ["O", 0.5853, 0.6972, 0.2614], ["O", 0.3144, 0.9598, 0.8366], ["O", 0.0718, 0.3605, 0.7256], ["O", 0.3023, 0.2942, 0.3254], ["O", 0.8335, 0.1852, 0.2797], ["Ti", 0.8464, 0.5535, 0.1096], ["Ti", 0.2961, 0.2034, 0.4743], ["Ti", 0.5827, 0.3219, 0.3762], ["Zr", 0.8874, 0.0596, 0.1601], ["O", 0.08, 0.7121, 0.265], ["O", 0.8972, 0.0722, 0.9683], ["O", 0.2014, 0.5801, 0.6888], ["O", 0.0295, 0.3199, 0.3274], ["O", 0.5544, 0.5622, 0.0364], ["O", 0.9939, 0.49, 0.1443], ["Ti", 0.7071, 0.8427, 0.6604], ["Ti", 0.671, 0.3331, 0.7999], ["O", 0.4202, 0.8136, 0.0708], ["O", 0.9861, 0.9, 0.1604], ["Ti", 0.6041, 0.5899, 0.6852], ["O", 0.2438, 0.867, 0.2813], ["Ti", 0.3026, 0.6626, 0.5848], ["Zr", 0.9232, 0.4504, 0.8109], ["O", 0.5556, 0.9822, 0.2865], ["O", 0.5678, 0.7496, 0.7524], ["O", 0.3405, 0.7909, 0.6802], ["O", 0.1706, 0.1188, 0.386]]}, "structure_after_r2scan": {"lattice_angstrom": [[11.057, -0.229, -0.105], [-0.229, 10.688, -0.13], [-0.105, -0.13, 11.03]], "sites_fractional": [["Ti", 0.3429, 0.4356, 0.2169], ["Ti", 0.1441, 0.2307, 0.2478], ["O", 0.2393, 0.7953, 0.5115], ["O", 0.7332, 0.4408, 0.6974], ["Ti", 0.4146, 0.4703, 0.9205], ["O", 0.8488, 0.6454, 0.4269], ["O", 0.7457, 0.4575, 0.182], ["Ti", 0.701, 0.9557, 0.93], ["O", 0.3303, 0.6025, 0.9211], ["O", 0.4476, 0.1082, 0.0871], ["Ti", 0.0887, 0.4652, 0.5855], ["O", 0.9505, 0.5547, 0.6613], ["O", 0.7515, 0.6671, 0.6486], ["Zr", 0.9184, 0.7836, 0.3204], ["Ti", 0.5467, 0.6555, 0.3911], ["Ti", 0.1533, 0.9752, 0.7671], ["O", 0.7014, 0.0608, 0.0795], ["O", 0.2871, 0.5875, 0.2282], ["O", 0.6365, 0.3166, 0.9784], ["O", 0.4855, 0.2741, 0.4863], ["Ti", 0.6038, 0.4099, 0.1099], ["O", 0.4931, 0.9551, 0.6497], ["O", 0.8039, 0.9338, 0.2976], ["O", 0.2946, 0.3631, 0.852], ["O", 0.5379, 0.9652, 0.8985], ["O", 0.397, 0.6727, 0.4291], ["O", 0.6215, 0.5366, 0.4997], ["O", 0.8429, 0.7009, 0.1699], ["Ti", 0.2225, 0.9505, 0.4419], ["O", 0.2043, 0.3531, 0.1286], ["Ti", 0.5056, 0.1178, 0.5923], ["Ti", 0.5691, 0.7333, 0.0888], ["O", 0.6416, 0.08, 0.5066], ["Ti", 0.674, 0.9504, 0.4037], ["Ti", 0.9529, 0.1538, 0.8504], ["O", 0.9984, 0.3102, 0.9469], ["O", 0.0438, 0.1428, 0.148], ["O", 0.6929, 0.8112, 0.0061], ["O", 0.1023, 0.8182, 0.8023], ["Ti", 0.4528, 0.8689, 0.7751], ["Ti", 0.1834, 0.6794, 0.8594], ["O", 0.7444, 0.9232, 0.7748], ["O", 0.8257, 0.2575, 0.8042], ["O", 0.5444, 0.4608, 0.8103], ["Ti", 0.9684, 0.003, 0.5568], ["O", 0.0379, 0.9146, 0.4263], ["O", 0.9704, 0.0278, 0.7293], ["O", 0.3421, 0.1911, 0.6566], ["O", 0.0768, 0.5398, 0.8962], ["O", 0.204, 0.3308, 0.5616], ["Ti", 0.2179, 0.2688, 0.7353], ["O", 0.1622, 0.7375, 0.0198], ["Ti", 0.5821, 0.1174, 0.1774], ["Ti", 0.2247, 0.6846, 0.3548], ["O", 0.4237, 0.3942, 0.0757], ["O", 0.2292, 0.977, 0.0856], ["Ti", 0.1452, 0.8407, 0.1476], ["O", 0.6153, 0.8072, 0.4832], ["O", 0.8228, 0.9069, 0.5397], ["Ti", 0.8188, 0.528, 0.5351], ["O", 0.1544, 0.0018, 0.606], ["O", 0.3676, 0.0541, 0.477], ["O", 0.9506, 0.4256, 0.4889], ["O", 0.4321, 0.5585, 0.6322], ["O", 0.1823, 0.5656, 0.4726], ["O", 0.5843, 0.2809, 0.2414], ["O", 0.9308, 0.1519, 0.5011], ["Ti", 0.3716, 0.9715, 0.0124], ["Ti", 0.0945, 0.4254, 0.0226], ["Ti", 0.8915, 0.2731, 0.3951], ["O", 0.1384, 0.1443, 0.833], ["O", 0.825, 0.5253, 0.9368], ["O", 0.7462, 0.361, 0.4384], ["O", 0.5794, 0.202, 0.7276], ["O", 0.5081, 0.4901, 0.297], ["O", 0.5905, 0.7315, 0.2508], ["O", 0.3132, 0.9672, 0.848], ["O", 0.0578, 0.3463, 0.7171], ["O", 0.3076, 0.3171, 0.3304], ["O", 0.8242, 0.1842, 0.2678], ["Ti", 0.8543, 0.5526, 0.099], ["Ti", 0.3024, 0.2226, 0.4753], ["Ti", 0.5864, 0.3713, 0.3974], ["Zr", 0.8844, 0.0501, 0.1544], ["O", 0.0803, 0.7069, 0.2759], ["O", 0.8832, 0.0506, 0.9575], ["O", 0.1849, 0.575, 0.6972], ["O", 0.0348, 0.3162, 0.3183], ["O", 0.5654, 0.5699, 0.0373], ["O", 0.0028, 0.4936, 0.1326], ["Ti", 0.7072, 0.8238, 0.6428], ["Ti", 0.6621, 0.3218, 0.8073], ["O", 0.4345, 0.8211, 0.056], ["O", 0.9945, 0.8986, 0.1669], ["Ti", 0.589, 0.5707, 0.6834], ["O", 0.2521, 0.8613, 0.2957], ["Ti", 0.3001, 0.6528, 0.6007], ["Zr", 0.9176, 0.4451, 0.8044], ["O", 0.5661, 0.9997, 0.2884], ["O", 0.565, 0.7389, 0.7391], ["O", 0.3216, 0.7564, 0.7409], ["O", 0.183, 0.1243, 0.3815]]}, "run_times": ["r²SCAN and HSE06 on the channel in our DFT code, 2 runs (3 to 12 atoms): 8 to 30 s each on 16 vCPUs (AMD EPYC, Intel Xeon).", "melt and quench of the film with PET-MAD, 16 runs (126 atoms): 878 to 4,429 s each on 4 vCPUs (AMD EPYC, Intel Xeon).", "relaxation of the sheet on the film with PET-MAD and D3, 16 runs (162 atoms): 410 to 1,611 s each on 4 vCPUs (AMD EPYC, Intel Xeon).", "r²SCAN+rVV10 relaxation of the stack in our DFT code, 15 runs (162 atoms): 62 to 128 s each on 16 vCPUs (AMD EPYC, Intel Xeon).", "melt, quench and vibrations of the glass with PET-MAD, on its energy's gradient, 6 runs (102 atoms): 3,658 to 3,861 s each on 4 vCPUs (AMD EPYC).", "r²SCAN relaxation of the glass in our DFT code, 6 runs (102 atoms): 208 to 464 s each on 16 vCPUs (AMD EPYC, Intel Xeon).", "levels of the glass in our DFT code, once with HSE06 and twice with dielectric-dependent PBE0, 6 runs (102 atoms): 257 to 1,268 s each on 16 vCPUs (AMD EPYC, Intel Xeon).", "r²SCAN+rVV10 relaxation of the stack in our DFT code, with no result as it stopped with an error, 2 runs: 146 to 153 s each on 16 vCPUs (AMD EPYC)."]}